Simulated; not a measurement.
{"formula": "Rb3KRh2O6", "space_group": "C2/m", "property": "orbital make-up of the electronic states", "method": {"name": "r²SCAN, with Löwdin's projections of the states", "program": "our DFT code", "known_error": "In our tests on 61 crystals, our DFT code and VASP agreed within 0.05 eV on a centre and 1 point on a share nine times in ten, but another choice of orbitals often changes a share by 10 to 60% of itself, and typically moves a centre by 0.1 eV, or by 0.3 for an early metal's d and 0.7 for a metal's p."}, "notes": ["Our DFT code projects the states on free atoms' orbitals, made orthogonal by Löwdin's method, and our own script averages over energy, so counts and shares are approximate.", "A shell's centre is the mean energy of the middle 80% of its filled states, over all its element's atoms, and its marks are the means around their 10% and 90% points. Its count includes its share of the bonds, so a formally empty shell has one too.", "What a shell has below the lowest energy that is counted, as in the 2s bands of N, O and F, is left out, so its count can be short.", "Energies are from the valence-band top, and states are counted down to −12 eV, or −17 for Rb 4p and K 3p. A shell may have gaps between its marks, so its centre is a mean and needn't be a level. Weight in a distant band can pull a mark far out, and the centre too.", "The shares of the highest filled and the lowest empty state are means over any states that are degenerate with them. Those within 0.3 eV can differ, since a flatter band nearby can outweigh that state.", "The rest of the states lies in shells that aren't named, such as most elements' outer s, or in no orbital, as between the atoms. Most metals' empty p shells aren't projected on, so their neighbours' counts and shares take in part of that weight.", "These states are calculated without spin–orbit coupling, which would split Rb 4p.", "The remaining notes are on the crystal's structure and ground state.", "r²SCAN can choose the wrong magnetic order, or give one to a crystal that really has none."], "caution": "The crystal's structure or ground state is in some doubt; see the notes after the results.", "structure": {"cell": {"a": 11.031, "b": 6.581, "c": 7.401, "beta": 101.81}, "sites": [["Rb", "2a", 0, 0, 0], ["Rb", "4i", 0.3229, 0, 0.7352], ["K", "2c", 0, 0, 0.5], ["Rh", "4i", 0.3355, 0, 0.2584], ["O", "4i", 0.1937, 0, 0.3471], ["O", "8j", 0.1047, 0.2591, 0.7783]], "relaxed_in": "r²SCAN", "starting_structure": "a calculated one from the Alexandria database"}, "values": {"filled_shells": {"Rb 4p": {"electrons_per_atom": 6.0, "centre_eV": -10.96, "lower_mark_eV": -11.2, "upper_mark_eV": -10.4}, "K 3p": {"electrons_per_atom": 5.9, "centre_eV": -13.1, "lower_mark_eV": -13.1, "upper_mark_eV": -13.1}, "Rh 4d": {"electrons_per_atom": 7.0, "centre_eV": -3.93, "lower_mark_eV": -6.5, "upper_mark_eV": -0.4}, "O 2p": {"electrons_per_atom": 4.9, "centre_eV": -3.72, "lower_mark_eV": -6.2, "upper_mark_eV": -1.3}}, "shares_within_0.3_eV_of_the_valence_band_top_percent": {"O 2p": 52, "Rh 4d": 46, "the rest": 3}, "shares_within_0.3_eV_of_the_conduction_band_bottom_percent": {"Rh 4d": 52, "O 2p": 45, "the rest": 3}, "shares_of_the_highest_filled_state_percent": {"O 2p": 52, "Rh 4d": 46, "the rest": 2}, "shares_of_the_lowest_empty_state_percent": {"Rh 4d": 52, "O 2p": 44, "the rest": 4}}, "ground_state": {"method": "r²SCAN", "program": "our DFT code", "energy_above_hull_meV_per_atom": 88, "magnetic_order": "antiferromagnetic", "kind_of_order_is_decided_in_this_method": false}, "notes_on_the_results": {"notes": ["The highest energy at which Rb 4p holds most of the states is −10.40 eV, and the next band begins 3.70 eV above that. The highest energy at which K 3p holds most of the states is −13.05 eV, and the next band begins 1.80 eV above that.", "The remaining notes are on the crystal's structure and ground state.", "The crystal's relaxation moved far from the starting structure.", "The crystal's relaxation began in space group P-3m1 with 12 atoms in the primitive cell, and didn't keep that symmetry.", "The magnetic order is undecided, since the lowest states are too close to rank with confidence.", "The gap depends on the order: in r²SCAN and on the same k-points, another state, with a net moment of 2.0 μB per formula unit, has a gap that is 0.10 eV narrower.", "Without a U, the gap in r²SCAN of a compound with moments on an open d shell can be several times too narrow.", "The ground state leaves out spin–orbit coupling, which is strong on Rh, and can change or remove the moments, and with them the order and any gap."]}, "run_times": {"this_property": ["Our DFT code, r²SCAN single point with density of states (12 atoms, 100 k-points, 800-point k-mesh for the density of states, spin-polarised): 55 s on 16 vCPUs (AMD EPYC)."]}}